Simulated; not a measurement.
{"formula": "TlRuH2F8", "space_group": "C2/m", "property": "effective masses", "method": {"name": "r²SCAN+rVV10 without spin–orbit coupling or phonons, as the bare bands' conductivity masses, averaged over each edge's carriers at 300 K", "program": "The DFT code and BoltzTraP2 26.3.1"}, "notes": ["A carrier's mass is the harmonic mean over directions.", "The distance to the next band is the least at one k-point, among the states within 0.1 eV of the edge.", "The masses are averaged over magnetic domains.", "Spin–orbit coupling on its heavy atoms can change the masses markedly.", "The moments are held in their order, which a real crystal may have lost at 300 K. Another order, even of nearly the same energy, can halve or double a heavy mass.", "Values are capped at 50 mₑ. A heavier mass is only rough, and the interpolation's noise can make it far too light.", "The remaining notes are on the crystal's structure and ground state.", "Without a U, the gap in r²SCAN+rVV10 of a compound with moments on an open d shell can be several times too narrow.", "The magnetic orders were compared without spin–orbit coupling, which is strong on Ru, and can change which is lowest.", "r²SCAN+rVV10 can choose the wrong magnetic order, or give one to a crystal that really has none."], "caution": "Some of these results are doubtful; see the notes after them.", "structure": {"cell": {"a": 8.357, "b": 5.37, "c": 7.677, "beta": 102.4}, "sites": [["Tl", "2a", 0, 0, 0], ["Ru", "2c", 0, 0, 0.5], ["H", "4i", 0.3152, 0, 0.7623], ["F", "4i", 0.2293, 0, 0.5431], ["F", "4i", 0.3257, 0, 0.8879], ["F", "8j", 0.0115, 0.2406, 0.6775]], "relaxed_in": "r²SCAN+rVV10", "starting_structure": "a calculated one from the Alexandria database"}, "values": {"electron_mass_mₑ": 25, "electron_masses_by_direction_mₑ": {"along a": 12, "along b": 29, "normal to the ab plane": "over 50"}, "electron_density_of_states_mass_mₑ": 16, "effective_density_of_conduction_states_at_300_K_per_cm3": 1.7e+21, "distance_to_the_next_conduction_band_of_its_spin_eV": 0.01, "hole_mass_mₑ": 2.6, "hole_masses_by_direction_mₑ": {"along c": 0.91, "normal to the bc plane": 25, "along b": 40}, "hole_density_of_states_mass_mₑ": 7.9, "effective_density_of_valence_states_at_300_K_per_cm3": 5.6e+20, "distance_to_the_next_valence_band_of_its_spin_eV": 0.24}, "ground_state": {"method": "r²SCAN+rVV10", "program": "dft", "energy_above_hull_meV_per_atom": 41, "magnetic_order": "antiferromagnetic"}, "notes_on_the_results": {"notes": ["Electrons: 12.4 mₑ along a, 29.3 along b and 250 normal to the ab plane, with a harmonic mean of 25.2. Their density-of-states mass, with all bands and valleys, is 16.3 mₑ. At the edge's own wavevector, the next band of its spin lies 0.15 eV higher. Among the states within 0.1 eV of the edge, that vertical distance falls to about 0.01 eV.", "The magnetic cell is twice as large as the crystal's primitive cell. That folds the bands, so the next band can be the same one, brought from another wavevector.", "The remaining notes are on the crystal's structure and ground state.", "The crystal's relaxation began in space group P-1 with 12 atoms in the primitive cell, and ended within 0.03 Å of the higher symmetry of space group C2/m.", "The crystal's strongest bonds, judged by their lengths, formed layers before its relaxation, and now form a three-dimensional network."], "on_the_method": {"known_error": "We have no test on magnets or on bands as narrow as its electrons', whose masses depend strongly on the functional, and whose real carriers often hop as small polarons."}}, "run_times": {"this_property": ["r²SCAN+rVV10 single point with band energies, 5 runs (24 atoms, 128 k-points, spin-polarised): from 60 s (bands at 269 k-points) to 2.2 min (bands at 320 k-points) on 16 vCPUs (Intel Xeon), summing to 7.6 min.", "BoltzTraP2, band interpolation and Boltzmann transport (24 atoms, 12 bands, 630 irreducible k-points): 12 s on 4 vCPUs (Intel Xeon).", "Together these used 2.0 vCPU-hours."]}}